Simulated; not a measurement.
{"formula": "YF3", "space_group": "Pnma", "property": "relaxed structure and ground state", "method": {"name": "LAK", "program": "VASP 6.6.1", "in_general": "The crystal is relaxed with density functional theory in VASP, a plane-wave PAW code, using LAK, a meta-GGA functional, with spin. DFT starts from a learned potential's guess (PET-MAD or PET-OMat) where that lies near the starting structure, and from the starting structure too where the guess goes far. A few collinear magnetic orders are tried wherever a moment survives, and the relaxation keeps the starting symmetry unless such an order lowers it. All this is at 0 K, for perfectly ordered crystals, without zero-point energy, spin–orbit coupling, a Hubbard U or long-range dispersion forces. VASP gives the energies, forces and stresses, and our own optimiser moves the atoms and the cell, with the stress corrected for the finite cutoff."}, "values": {"volume_Å3_per_atom": 12.19, "density_g_per_cm3": 4.97, "formation_energy_eV_per_atom": -4.582, "band_gap_eV": 8.59, "least_direct_gap_eV": 8.63, "magnetic_order": "none"}, "structure": {"cell": {"a": 6.44, "b": 6.91, "c": 4.384}, "sites": [["Y", "4c", 0.1317, 0.25, 0.0621], ["F", "4c", 0.479, 0.25, 0.9141], ["F", "8d", 0.1653, 0.5633, 0.8816]], "relaxed_in": "LAK", "starting_structure": "a measured one from the Crystallography Open Database", "before_relaxation": {"space_group": "Pnma", "cell": {"a": 6.353, "b": 6.85, "c": 4.393}, "sites": [["Y", "4c", 0.134, 0.25, 0.059], ["F", "4c", 0.472, 0.25, 0.899], ["F", "8d", 0.165, 0.56, 0.863]]}}, "measured": ["Measured at an unlisted temperature: a = 6.353 Å, b = 6.850 Å and c = 4.393 Å (Zalkin and Templeton, Journal of the American Chemical Society 75, 2453, 1953; COD 4124705). The relaxed volume is 2.0% larger. In the measured cell, the relaxed fractional coordinates put every atom within 0.09 Å of its measured place."], "notes_on_the_results": {"notes": ["Relaxed YF₃: space group Pnma, 16 atoms in the primitive cell, 12.19 Å³ per atom, 4.97 g/cm³", "Neighbours: Y has 9 F at 2.31 to 2.50 Å. F1 has 3 Y (1 at 2.31, 1 at 2.33 and 1 at 2.50 Å). F2 has 3 Y (2 at 2.31 and 1 at 2.32 Å). The shortest Y–Y distance is 3.62 Å.", "Formation energy: −4.582 eV per atom, from hcp Y (space group P6_3/mmc, ferromagnetic in LAK, unlike the real metal) and F₂ molecules.", "Magnetism: no moments survive from a start with parallel spins.", "Band gap (LAK): 8.59 eV, indirect, from the zone-boundary point k = (0, 0, 0.5) to Γ. The least direct gap is 8.63 eV, at a point near k = (0, 0, 0.48). Here k is in the reciprocal axes of the conventional cell."]}, "run_times": {"this_calculation": ["VASP, LAK single point, 2 runs (16 atoms): 4.7 min (24 k-points, spin-polarised, light settings) and 7.8 min (120 k-points) on 4 vCPUs.", "The learned potential PET-OMat, finite-difference Hessian to precondition DFT's relaxation (16 atoms): 8 s on 4 vCPUs (AMD EPYC).", "VASP, LAK relaxation (16 atoms, 24 k-points, 4 steps): 3.6 min on 16 vCPUs (AMD EPYC).", "VASP, LAK single point with band energies (16 atoms, 48 k-points, bands at 133 k-points): 9.7 min on 16 vCPUs (AMD EPYC).", "Together these used 4.4 vCPU-hours."]}}